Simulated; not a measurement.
{"series": "A free film of a compound in the phase monoclinic (P2₁/c) with (111) faces, 5 layers of cations thick, at its crystal's own lattice, with 4 × (O replaced by 2 F) on each face of the cell", "what_changes": "the compound", "about": "These values are gathered from the members' own records, and the series may have further members that aren't given here. A pair of members is compared in the methods that have both. The methods disagree on it if two put it in opposite orders, each by more than any stated margin, and it's otherwise too close to tell if one is within that margin. Signs are counted likewise. A percentage is null where the mean size is within the margin. Agreement between methods doesn't show that they're right.", "quantities": [{"quantity": "the mean surface energy of its two faces, against free HF and H2O at 0 K, in J/m²", "methods_and_checks": ["Single points, in VASP unless another code is named, on r²SCAN+rVV10 structures that the learned potential PET-MAD searched, at 0 K with static nuclei. One-shot HSE06 is HSE06's energy and levels on r²SCAN+rVV10's orbitals, without self-consistency. It hasn't been checked against measurements. A search with twice the effort, from another seed, found a lower form, by over 0.02 J/m², in 3 of 34 films with an ending or moved ions that keep their phase. The largest gain was 0.09 J/m², or 8% of their mean surface energy. The records give the forms so found, but a film with no such start may have missed as much."], "members": [{"member": "HfO2", "note": "It was cut through a plane of cations, which left at least one face grooved or stepped, with its outer plane only partly filled. Its layers here are equal groups of cations in order of their heights as cut, and one may span two planes. It lies on another cut of the crystal than the one that breaks the fewest bonds, on which it ended higher or left its phase. Like films may lie on either cut, and a difference between them can be mainly due to that. The bare film that its change counts from lies on another cut of the crystal, so that change includes rearranging the film from one cut to the other. Its cut leaves two unlike faces.", "r²SCAN+rVV10": -0.809, "r²SCAN": -1.0, "PBEsol": -0.779, "LDA": -0.834, "one-shot HSE06": -0.89}, {"member": "ZrO2", "note": "It was cut through a plane of cations, which left at least one face grooved or stepped, with its outer plane only partly filled. Its layers here are equal groups of cations in order of their heights as cut, and one may span two planes. It lies on another cut of the crystal than the one that breaks the fewest bonds, on which it ended higher or left its phase. Like films may lie on either cut, and a difference between them can be mainly due to that. The bare film that its change counts from lies on another cut of the crystal, so that change includes rearranging the film from one cut to the other. Its cut leaves two unlike faces.", "r²SCAN+rVV10": -0.882, "r²SCAN": -1.056, "PBEsol": -0.835, "LDA": -0.888, "one-shot HSE06": -0.95}, {"member": "Hf0.5Zr0.5O2", "note": "It was cut through a plane of cations, which left at least one face grooved or stepped, with its outer plane only partly filled. Its layers here are equal groups of cations in order of their heights as cut, and one may span two planes. It lies on another cut of the crystal than the one that breaks the fewest bonds, on which it ended higher or left its phase. Like films may lie on either cut, and a difference between them can be mainly due to that. The bare film that its change counts from lies on another cut of the crystal, so that change includes rearranging the film from one cut to the other. Its cut leaves two unlike faces.", "r²SCAN+rVV10": -0.852, "r²SCAN": -1.034, "PBEsol": -0.813, "LDA": -0.866, "one-shot HSE06": -0.926}], "agreement": {"margin": 0.02, "all methods": {"on_each_member's_sign": {"agree": 3, "disagree": 0}, "on_each_pair's_order": {"agree": 3, "disagree": 0}}, "r²SCAN against r²SCAN+rVV10": {"on_each_member's_sign": {"agree": 3, "disagree": 0}, "on_each_pair's_order": {"agree": 3, "disagree": 0}, "mean_difference": -0.182, "mean_absolute_difference_as_percent_of_the_mean_size": 21.5, "mean_absolute_difference_in_changes_between_members_as_percent_of_their_mean_size": 23.3}, "PBEsol against r²SCAN+rVV10": {"on_each_member's_sign": {"agree": 3, "disagree": 0}, "on_each_pair's_order": {"agree": 3, "disagree": 0}, "mean_difference": 0.0387, "mean_absolute_difference_as_percent_of_the_mean_size": 4.6, "mean_absolute_difference_in_changes_between_members_as_percent_of_their_mean_size": 23.3}, "LDA against r²SCAN+rVV10": {"on_each_member's_sign": {"agree": 3, "disagree": 0}, "on_each_pair's_order": {"agree": 3, "disagree": 0}, "mean_difference": -0.015, "mean_absolute_difference_as_percent_of_the_mean_size": 1.8, "mean_absolute_difference_in_changes_between_members_as_percent_of_their_mean_size": 26.0}, "one-shot HSE06 against r²SCAN+rVV10": {"on_each_member's_sign": {"agree": 3, "disagree": 0}, "on_each_pair's_order": {"agree": 3, "disagree": 0}, "mean_difference": -0.0743, "mean_absolute_difference_as_percent_of_the_mean_size": 8.8, "mean_absolute_difference_in_changes_between_members_as_percent_of_their_mean_size": 17.8}}}, {"quantity": "the film's energy over the compound's usual crystal, against free HF and H2O at 0 K, in meV per cation", "methods_and_checks": ["Single points, in VASP unless another code is named, on r²SCAN+rVV10 structures that the learned potential PET-MAD searched, at 0 K with static nuclei. One-shot HSE06 is HSE06's energy and levels on r²SCAN+rVV10's orbitals, without self-consistency. It hasn't been checked against measurements. A search with twice the effort, from another seed, found a lower form, by over 0.02 J/m², in 3 of 34 films with an ending or moved ions that keep their phase. The largest gain was 0.09 J/m², or 8% of their mean surface energy. The records give the forms so found, but a film with no such start may have missed as much."], "members": [{"member": "HfO2", "note": "It was cut through a plane of cations, which left at least one face grooved or stepped, with its outer plane only partly filled. Its layers here are equal groups of cations in order of their heights as cut, and one may span two planes. It lies on another cut of the crystal than the one that breaks the fewest bonds, on which it ended higher or left its phase. Like films may lie on either cut, and a difference between them can be mainly due to that. The bare film that its change counts from lies on another cut of the crystal, so that change includes rearranging the film from one cut to the other. Its cut leaves two unlike faces.", "r²SCAN+rVV10": -245.5, "r²SCAN": -303.4, "PBEsol": -236.3, "LDA": -252.9, "one-shot HSE06": -269.8}, {"member": "ZrO2", "note": "It was cut through a plane of cations, which left at least one face grooved or stepped, with its outer plane only partly filled. Its layers here are equal groups of cations in order of their heights as cut, and one may span two planes. It lies on another cut of the crystal than the one that breaks the fewest bonds, on which it ended higher or left its phase. Like films may lie on either cut, and a difference between them can be mainly due to that. The bare film that its change counts from lies on another cut of the crystal, so that change includes rearranging the film from one cut to the other. Its cut leaves two unlike faces.", "r²SCAN+rVV10": -272.0, "r²SCAN": -325.6, "PBEsol": -257.5, "LDA": -273.8, "one-shot HSE06": -292.9}, {"member": "Hf0.5Zr0.5O2", "note": "It was cut through a plane of cations, which left at least one face grooved or stepped, with its outer plane only partly filled. Its layers here are equal groups of cations in order of their heights as cut, and one may span two planes. It lies on another cut of the crystal than the one that breaks the fewest bonds, on which it ended higher or left its phase. Like films may lie on either cut, and a difference between them can be mainly due to that. The bare film that its change counts from lies on another cut of the crystal, so that change includes rearranging the film from one cut to the other. Its cut leaves two unlike faces.", "r²SCAN+rVV10": -260.4, "r²SCAN": -316.1, "PBEsol": -248.4, "LDA": -264.9, "one-shot HSE06": -283.1}], "agreement": {"margin": 3.0, "all methods": {"on_each_member's_sign": {"agree": 3, "disagree": 0}, "on_each_pair's_order": {"agree": 3, "disagree": 0}}, "r²SCAN against r²SCAN+rVV10": {"on_each_member's_sign": {"agree": 3, "disagree": 0}, "on_each_pair's_order": {"agree": 3, "disagree": 0}, "mean_difference": -55.7, "mean_absolute_difference_as_percent_of_the_mean_size": 21.5, "mean_absolute_difference_in_changes_between_members_as_percent_of_their_mean_size": 16.2}, "PBEsol against r²SCAN+rVV10": {"on_each_member's_sign": {"agree": 3, "disagree": 0}, "on_each_pair's_order": {"agree": 3, "disagree": 0}, "mean_difference": 11.9, "mean_absolute_difference_as_percent_of_the_mean_size": 4.6, "mean_absolute_difference_in_changes_between_members_as_percent_of_their_mean_size": 20.0}, "LDA against r²SCAN+rVV10": {"on_each_member's_sign": {"agree": 3, "disagree": 0}, "on_each_pair's_order": {"agree": 3, "disagree": 0}, "mean_difference": -4.57, "mean_absolute_difference_as_percent_of_the_mean_size": 1.8, "mean_absolute_difference_in_changes_between_members_as_percent_of_their_mean_size": 21.1}, "one-shot HSE06 against r²SCAN+rVV10": {"on_each_member's_sign": {"agree": 3, "disagree": 0}, "on_each_pair's_order": {"agree": 3, "disagree": 0}, "mean_difference": -22.6, "mean_absolute_difference_as_percent_of_the_mean_size": 8.7, "mean_absolute_difference_in_changes_between_members_as_percent_of_their_mean_size": 12.8}}}, {"quantity": "the film's gap, in eV", "methods_and_checks": ["Single points, in VASP unless another code is named, on r²SCAN+rVV10 structures that the learned potential PET-MAD searched, at 0 K with static nuclei. One-shot HSE06 is HSE06's energy and levels on r²SCAN+rVV10's orbitals, without self-consistency. The crystals' ionisation energies in HSE06, one-shot or self-consistent, against 9 from photoemission on oxides and GaN: 7% off on average (our mark is 10%), and 3 are too large in size; the changes between them are 71% off (mark 50%), and 24 of 27 go the right way. This missed our marks. A search with twice the effort, from another seed, found a lower form, by over 0.02 J/m², in 3 of 34 films with an ending or moved ions that keep their phase. The largest gain was 0.09 J/m², or 8% of their mean surface energy. The records give the forms so found, but a film with no such start may have missed as much. One-shot gaps are wider than self-consistent ones by 10% in TiO2, 32% in CeO2, and within 5% of them in our other compounds that had both."], "members": [{"member": "HfO2", "note": "It was cut through a plane of cations, which left at least one face grooved or stepped, with its outer plane only partly filled. Its layers here are equal groups of cations in order of their heights as cut, and one may span two planes. It lies on another cut of the crystal than the one that breaks the fewest bonds, on which it ended higher or left its phase. Like films may lie on either cut, and a difference between them can be mainly due to that. The bare film that its change counts from lies on another cut of the crystal, so that change includes rearranging the film from one cut to the other. Its cut leaves two unlike faces.", "r²SCAN+rVV10": 4.66, "one-shot HSE06": 5.88}, {"member": "ZrO2", "note": "It was cut through a plane of cations, which left at least one face grooved or stepped, with its outer plane only partly filled. Its layers here are equal groups of cations in order of their heights as cut, and one may span two planes. It lies on another cut of the crystal than the one that breaks the fewest bonds, on which it ended higher or left its phase. Like films may lie on either cut, and a difference between them can be mainly due to that. The bare film that its change counts from lies on another cut of the crystal, so that change includes rearranging the film from one cut to the other. Its cut leaves two unlike faces.", "r²SCAN+rVV10": 4.23, "one-shot HSE06": 5.42}, {"member": "Hf0.5Zr0.5O2", "note": "It was cut through a plane of cations, which left at least one face grooved or stepped, with its outer plane only partly filled. Its layers here are equal groups of cations in order of their heights as cut, and one may span two planes. It lies on another cut of the crystal than the one that breaks the fewest bonds, on which it ended higher or left its phase. Like films may lie on either cut, and a difference between them can be mainly due to that. The bare film that its change counts from lies on another cut of the crystal, so that change includes rearranging the film from one cut to the other. Its cut leaves two unlike faces.", "r²SCAN+rVV10": 4.32, "one-shot HSE06": 5.53}], "agreement": {"margin": 0.05, "one-shot HSE06 against r²SCAN+rVV10": {"on_each_member's_sign": {"agree": 3, "disagree": 0}, "on_each_pair's_order": {"agree": 3, "disagree": 0}, "mean_difference": 1.21, "mean_absolute_difference_as_percent_of_the_mean_size": 27.4, "mean_absolute_difference_in_changes_between_members_as_percent_of_their_mean_size": 7.0}}}, {"quantity": "the crystal's ionisation energy through the film's faces, as their mean, in eV", "methods_and_checks": ["Single points, in VASP unless another code is named, on r²SCAN+rVV10 structures that the learned potential PET-MAD searched, at 0 K with static nuclei. One-shot HSE06 is HSE06's energy and levels on r²SCAN+rVV10's orbitals, without self-consistency. The crystals' ionisation energies in HSE06, one-shot or self-consistent, against 9 from photoemission on oxides and GaN: 7% off on average (our mark is 10%), and 3 are too large in size; the changes between them are 71% off (mark 50%), and 24 of 27 go the right way. This missed our marks. A search with twice the effort, from another seed, found a lower form, by over 0.02 J/m², in 3 of 34 films with an ending or moved ions that keep their phase. The largest gain was 0.09 J/m², or 8% of their mean surface energy. The records give the forms so found, but a film with no such start may have missed as much. One-shot gaps are wider than self-consistent ones by 10% in TiO2, 32% in CeO2, and within 5% of them in our other compounds that had both."], "members": [{"member": "HfO2", "note": "It was cut through a plane of cations, which left at least one face grooved or stepped, with its outer plane only partly filled. Its layers here are equal groups of cations in order of their heights as cut, and one may span two planes. It lies on another cut of the crystal than the one that breaks the fewest bonds, on which it ended higher or left its phase. Like films may lie on either cut, and a difference between them can be mainly due to that. The bare film that its change counts from lies on another cut of the crystal, so that change includes rearranging the film from one cut to the other. Its cut leaves two unlike faces.", "r²SCAN+rVV10": 9.15, "one-shot HSE06": 9.89}, {"member": "ZrO2", "note": "It was cut through a plane of cations, which left at least one face grooved or stepped, with its outer plane only partly filled. Its layers here are equal groups of cations in order of their heights as cut, and one may span two planes. It lies on another cut of the crystal than the one that breaks the fewest bonds, on which it ended higher or left its phase. Like films may lie on either cut, and a difference between them can be mainly due to that. The bare film that its change counts from lies on another cut of the crystal, so that change includes rearranging the film from one cut to the other. Its cut leaves two unlike faces.", "r²SCAN+rVV10": 9.05, "one-shot HSE06": 9.78}, {"member": "Hf0.5Zr0.5O2", "note": "It was cut through a plane of cations, which left at least one face grooved or stepped, with its outer plane only partly filled. Its layers here are equal groups of cations in order of their heights as cut, and one may span two planes. It lies on another cut of the crystal than the one that breaks the fewest bonds, on which it ended higher or left its phase. Like films may lie on either cut, and a difference between them can be mainly due to that. The bare film that its change counts from lies on another cut of the crystal, so that change includes rearranging the film from one cut to the other. Its cut leaves two unlike faces.", "r²SCAN+rVV10": 9.04, "one-shot HSE06": 9.77}], "agreement": {"margin": 0.05, "one-shot HSE06 against r²SCAN+rVV10": {"on_each_member's_sign": {"agree": 3, "disagree": 0}, "on_each_pair's_order": {"agree": 2, "disagree": 0, "too_close_to_tell": 1}, "mean_difference": 0.733, "mean_absolute_difference_as_percent_of_the_mean_size": 8.1, "mean_absolute_difference_in_changes_between_members_as_percent_of_their_mean_size": 9.1}}}, {"quantity": "the energy of the change from the bare film, against free HF and H2O at 0 K, in eV for each (O replaced by 2 F)", "methods_and_checks": ["Single points, in VASP unless another code is named, on r²SCAN+rVV10 structures that the learned potential PET-MAD searched, at 0 K with static nuclei. One-shot HSE06 is HSE06's energy and levels on r²SCAN+rVV10's orbitals, without self-consistency. It hasn't been checked against measurements. A search with twice the effort, from another seed, found a lower form, by over 0.02 J/m², in 3 of 34 films with an ending or moved ions that keep their phase. The largest gain was 0.09 J/m², or 8% of their mean surface energy. The records give the forms so found, but a film with no such start may have missed as much."], "members": [{"member": "HfO2", "note": "It was cut through a plane of cations, which left at least one face grooved or stepped, with its outer plane only partly filled. Its layers here are equal groups of cations in order of their heights as cut, and one may span two planes. It lies on another cut of the crystal than the one that breaks the fewest bonds, on which it ended higher or left its phase. Like films may lie on either cut, and a difference between them can be mainly due to that. The bare film that its change counts from lies on another cut of the crystal, so that change includes rearranging the film from one cut to the other. Its cut leaves two unlike faces.", "r²SCAN+rVV10": -1.925, "r²SCAN": -1.886, "PBEsol": -1.653, "LDA": -1.879, "one-shot HSE06": -1.699}, {"member": "ZrO2", "note": "It was cut through a plane of cations, which left at least one face grooved or stepped, with its outer plane only partly filled. Its layers here are equal groups of cations in order of their heights as cut, and one may span two planes. It lies on another cut of the crystal than the one that breaks the fewest bonds, on which it ended higher or left its phase. Like films may lie on either cut, and a difference between them can be mainly due to that. The bare film that its change counts from lies on another cut of the crystal, so that change includes rearranging the film from one cut to the other. Its cut leaves two unlike faces.", "r²SCAN+rVV10": -1.886, "r²SCAN": -1.848, "PBEsol": -1.633, "LDA": -1.856, "one-shot HSE06": -1.69}, {"member": "Hf0.5Zr0.5O2", "note": "It was cut through a plane of cations, which left at least one face grooved or stepped, with its outer plane only partly filled. Its layers here are equal groups of cations in order of their heights as cut, and one may span two planes. It lies on another cut of the crystal than the one that breaks the fewest bonds, on which it ended higher or left its phase. Like films may lie on either cut, and a difference between them can be mainly due to that. The bare film that its change counts from lies on another cut of the crystal, so that change includes rearranging the film from one cut to the other. Its cut leaves two unlike faces.", "r²SCAN+rVV10": -1.907, "r²SCAN": -1.868, "PBEsol": -1.645, "LDA": -1.869, "one-shot HSE06": -1.697}], "agreement": {"margin": 0.03, "all methods": {"on_each_member's_sign": {"agree": 3, "disagree": 0}, "on_each_pair's_order": {"agree": 0, "disagree": 0, "too_close_to_tell": 3}}, "r²SCAN against r²SCAN+rVV10": {"on_each_member's_sign": {"agree": 3, "disagree": 0}, "on_each_pair's_order": {"agree": 1, "disagree": 0, "too_close_to_tell": 2}, "mean_difference": 0.0387, "mean_absolute_difference_as_percent_of_the_mean_size": 2.0, "mean_absolute_difference_in_changes_between_members_as_percent_of_their_mean_size": null}, "PBEsol against r²SCAN+rVV10": {"on_each_member's_sign": {"agree": 3, "disagree": 0}, "on_each_pair's_order": {"agree": 0, "disagree": 0, "too_close_to_tell": 3}, "mean_difference": 0.262, "mean_absolute_difference_as_percent_of_the_mean_size": 13.8, "mean_absolute_difference_in_changes_between_members_as_percent_of_their_mean_size": null}, "LDA against r²SCAN+rVV10": {"on_each_member's_sign": {"agree": 3, "disagree": 0}, "on_each_pair's_order": {"agree": 0, "disagree": 0, "too_close_to_tell": 3}, "mean_difference": 0.038, "mean_absolute_difference_as_percent_of_the_mean_size": 2.0, "mean_absolute_difference_in_changes_between_members_as_percent_of_their_mean_size": null}, "one-shot HSE06 against r²SCAN+rVV10": {"on_each_member's_sign": {"agree": 3, "disagree": 0}, "on_each_pair's_order": {"agree": 0, "disagree": 0, "too_close_to_tell": 3}, "mean_difference": 0.211, "mean_absolute_difference_as_percent_of_the_mean_size": 11.1, "mean_absolute_difference_in_changes_between_members_as_percent_of_their_mean_size": null}}}, {"quantity": "the mean surface stress, in N/m", "methods_and_checks": ["Single points, in VASP unless another code is named, on r²SCAN+rVV10 structures that the learned potential PET-MAD searched, at 0 K with static nuclei. One-shot HSE06 is HSE06's energy and levels on r²SCAN+rVV10's orbitals, without self-consistency. It hasn't been checked against measurements. A search with twice the effort, from another seed, found a lower form, by over 0.02 J/m², in 3 of 34 films with an ending or moved ions that keep their phase. The largest gain was 0.09 J/m², or 8% of their mean surface energy. The records give the forms so found, but a film with no such start may have missed as much."], "members": [{"member": "HfO2", "note": "It was cut through a plane of cations, which left at least one face grooved or stepped, with its outer plane only partly filled. Its layers here are equal groups of cations in order of their heights as cut, and one may span two planes. It lies on another cut of the crystal than the one that breaks the fewest bonds, on which it ended higher or left its phase. Like films may lie on either cut, and a difference between them can be mainly due to that. The bare film that its change counts from lies on another cut of the crystal, so that change includes rearranging the film from one cut to the other. Its cut leaves two unlike faces.", "r²SCAN+rVV10": 1.45}, {"member": "ZrO2", "note": "It was cut through a plane of cations, which left at least one face grooved or stepped, with its outer plane only partly filled. Its layers here are equal groups of cations in order of their heights as cut, and one may span two planes. It lies on another cut of the crystal than the one that breaks the fewest bonds, on which it ended higher or left its phase. Like films may lie on either cut, and a difference between them can be mainly due to that. The bare film that its change counts from lies on another cut of the crystal, so that change includes rearranging the film from one cut to the other. Its cut leaves two unlike faces.", "r²SCAN+rVV10": 1.25}, {"member": "Hf0.5Zr0.5O2", "note": "It was cut through a plane of cations, which left at least one face grooved or stepped, with its outer plane only partly filled. Its layers here are equal groups of cations in order of their heights as cut, and one may span two planes. It lies on another cut of the crystal than the one that breaks the fewest bonds, on which it ended higher or left its phase. Like films may lie on either cut, and a difference between them can be mainly due to that. The bare film that its change counts from lies on another cut of the crystal, so that change includes rearranging the film from one cut to the other. Its cut leaves two unlike faces.", "r²SCAN+rVV10": 1.37}]}]}